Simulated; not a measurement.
{"formula": "Zr8O3N", "space_group": "C2/m", "property": "Bader charges", "method": {"name": "r²SCAN, with Bader's analysis of the density", "program": "our DFT code", "known_error": "In our tests on over 100 crystals, our DFT code's and VASP's mean charges of an element differed by 0.01 e in the median, and by about 0.3 e at most, in perchlorates, where our DFT code's match a calculation with all the electrons."}, "notes": ["Sites are numbered by element in the order of the structure's list, and are given only where an element's atoms differ by 0.05 e or more.", "A Bader charge is not an oxidation state: in a salt it's usually smaller, and in an alloy it also counts how the atoms share the space.", "Our own script averages the atoms' charges, and gives any maximum of the density on a bond between two like atoms of a non-metal or metalloid to those atoms.", "Electrons between the atoms, as in an electride, count as an atom's unless the density has a maximum there."], "values": {"mean_charges_e": {"Zr": 0.9, "O": -1.51, "N": -1.95}, "charges_of_unlike_sites_e": {"Zr1": 0.85, "Zr2": 0.64, "Zr3": 1.06}, "mean_basin_volumes_Å3": {"Zr": 18.0, "O": 11.1, "N": 12.4}, "electrons_outside_the_atoms_per_formula_unit": 0.77}, "structure": {"cell": {"a": 10.375, "b": 6.577, "c": 7.695, "beta": 132.32}, "sites": [["Zr", "4i", 0.2101, 0, 0.672], ["Zr", "4i", 0.2961, 0, 0.3331], ["Zr", "8j", 0.043, 0.2539, 0.8349], ["O", "2a", 0, 0, 0], ["O", "4f", 0.25, 0.25, 0.5], ["N", "2b", 0, 0.5, 0]], "relaxed_in": "r²SCAN", "starting_structure": "a calculated one from the Alexandria database"}, "ground_state": {"method": "r²SCAN", "program": "our DFT code", "energy_above_hull_meV_per_atom": 56, "magnetic_order": "none"}, "notes_on_the_results": {"notes": ["The density has maxima away from the nuclei, whose 0.77 electrons per formula unit belong to no atom.", "The basins leave out 2% of the cell, where the density is under 0.001 electrons per bohr³ or belongs to no atom."]}, "run_times": {"this_property": ["Our DFT code, r²SCAN single point with Bader charges (12 atoms, 500 k-points): 21 s on 16 vCPUs (AMD EPYC)."]}}